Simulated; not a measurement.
{"formula": "Ba4CoRe2O12", "space_group": "R-3m", "property": "lattice thermal conductivity", "of": {"temperature_K": 600}, "method": {"name": "the phonons' Boltzmann equation with three-phonon, four-phonon and isotope scattering but none by spins, and wave-like tunnelling between branches, on forces from r²SCAN+U", "program": "The DFT code, phono3py 4.13 and FourPhonon 1.3, with our own scripts for the force constants", "known_error": "In our test of r²SCAN near 300 K on 7 crystals with such strongly damped phonons, it was typically a factor of 1.4 from the measured value, and mostly too low. None of those was a metal or a magnet, or held hydrogen."}, "notes": ["The crystal is taken as perfectly ordered, and any mixing of its elements on one kind of site, as in a solid solution, would usually lower the conductivity, and greatly if their masses differ widely.", "The conductivity is a mean over directions, for the perfect lattice as it is at 0 K, whether or not that survives to this temperature.", "The force constants were fitted to the forces in 74 randomly displaced supercells, with Born charges found by perturbation theory with PBEsol+U, on the crystal as relaxed in that, with a U of 3.32 eV on Co.", "The forces are those of the ferromagnetic state that was calculated, at 0 K. Heat that the spins carry is left out, and so is their scattering of phonons. That scattering would lower the lattice's part, above all where the spins are disordered. In our test at 300 K, MnF₂, MnO and MnTe, and NiO and Fe₂O₃ with a U, came out at 0.7 to 1.4 times their measured conductivities, but Cr₂O₃ at 3.4 times.", "The strongest bonds set the cubic forces' share, which says little of a loosely held atom.", "The carriers' medians are weighted by the heat that each mode carries, and that of the free path needn't be the product of the other two. These medians follow whichever modes still carry the heat, so more scattering can raise them.", "Branches are counted from the lowest at each wavevector.", "The phonons' mesh has 441 wavevectors, and a listed mode's share of the heat is that of all its equivalent wavevectors together. The modes nearest Γ also stand for the longer waves that the mesh misses, so their shares, and those of the lowest frequencies, depend on the mesh.", "Tunnelling between branches is in the conductivity, and is left out of the shares of the heat and of the medians.", "An element's sites are numbered in the order in which the structure lists them.", "The heat capacity and the diffusivity too are the vibrations' alone.", "Wavevectors q are in the reciprocal axes of the conventional cell.", "The values leave out spin–orbit coupling.", "The remaining notes are on the crystal's structure and ground state.", "In our tests on oxides, the gap in r²SCAN with a U missed measured ones by 0.5 eV on average, and was about as often too wide as too narrow.", "r²SCAN+U can choose the wrong magnetic order, or give one to a crystal that really has none."], "caution": "Some of these results are doubtful; see the notes after them.", "values": {"conductivity_W_per_m_K": 1.8, "conductivity_by_axis_W_per_m_K": {"a": 2.0, "b": 2.0, "c": 1.4}, "isotopically_pure_conductivity_W_per_m_K": 1.8, "conductivity_in_100_nm_grains_W_per_m_K": 1.6, "conductivity_by_axis_within_one_100_nm_grain_W_per_m_K": {"a": 1.8, "b": 1.8, "c": 1.3}, "frequency_below_which_heat_is_carried_in_100_nm_grains_cm-1": {"50%": 61, "90%": 362}, "percent_of_heat_by_the_lowest_three_branches_in_100_nm_grains": 54, "lattice_thermal_diffusivity_mm2_per_s": 0.64, "isochoric_heat_capacity_MJ_per_m3_K": 2.81, "heat_carriers": {"median_free_path_nm": 7.7, "median_speed_km_per_s": 2.3, "median_lifetime_ps": 3.3, "percent_of_heat_capacity_that_carries_half_the_heat": 1.1}, "frequency_below_which_heat_is_carried_cm-1": {"50%": 55, "90%": 346}, "percent_of_heat_by_frequency_cm-1": {"0 to 50": 37, "50 to 100": 36, "100 to 150": 7, "150 to 200": 5, "200 to 250": 1, "250 to 300": 2, "300 to 350": 3, "350 to 400": 3, "400 to 450": 3, "over 450": 4}, "percent_of_heat_by_branch": {"1": 16, "2": 19, "3": 24, "4": 4, "5": 5, "6": 2, "7 to 57": 30}, "modes_that_carry_the_most_heat": [{"branch": 3, "at": "q = (1/7, 0, 0)", "equivalent_wavevectors": 6, "frequency_cm-1": 49, "speed_km_per_s": 4.9, "lifetime_ps": 6.1, "percent_of_heat": 5.5}, {"branch": 3, "at": "q = (1/7, 0, 1/3)", "equivalent_wavevectors": 6, "frequency_cm-1": 54, "speed_km_per_s": 4.9, "lifetime_ps": 5.3, "percent_of_heat": 4.1}, {"branch": 3, "at": "q = (0, 1/7, 1/3)", "equivalent_wavevectors": 6, "frequency_cm-1": 49, "speed_km_per_s": 4.6, "lifetime_ps": 5.1, "percent_of_heat": 3.4}, {"branch": 3, "at": "q = (0, 0, 1/3)", "equivalent_wavevectors": 2, "frequency_cm-1": 19, "speed_km_per_s": 4.7, "lifetime_ps": 29, "percent_of_heat": 2.6}, {"branch": 2, "at": "q = (1/7, 0, 0)", "equivalent_wavevectors": 6, "frequency_cm-1": 27, "speed_km_per_s": 2.8, "lifetime_ps": 8.4, "percent_of_heat": 2.4}, {"branch": 2, "at": "q = (0, 1/7, 1/3)", "equivalent_wavevectors": 6, "frequency_cm-1": 31, "speed_km_per_s": 2.9, "lifetime_ps": 8.2, "percent_of_heat": 2.1}, {"branch": 1, "at": "q = (0, 1/7, 1/3)", "equivalent_wavevectors": 6, "frequency_cm-1": 28, "speed_km_per_s": 2.7, "lifetime_ps": 8.2, "percent_of_heat": 1.9}, {"branch": 3, "at": "q = (1/7, 0, 2/3)", "equivalent_wavevectors": 6, "frequency_cm-1": 61, "speed_km_per_s": 4.2, "lifetime_ps": 3.9, "percent_of_heat": 1.7}], "heat_capacity_weighted_anharmonic_linewidth_percent_of_frequency": 4.9, "cubic_forces_at_classical_thermal_displacements_percent_of_harmonic": 23, "four_phonon_percent_of_heat_carrying_phonons_scattering": 13, "tunnelling_percent_of_conductivity": 29}, "structure": {"cell": {"a": 5.715, "c": 27.807}, "sites": [["Ba", "6c", 0, 0, 0.131], ["Ba", "6c", 0, 0, 0.2919], ["Co", "3a", 0, 0, 0], ["Re", "6c", 0, 0, 0.4192], ["O", "18h", 0.1562, 0.8438, 0.4541], ["O", "18h", 0.1567, 0.8433, 0.6229]], "relaxed_in": "r²SCAN+U (U = 2.3 eV on Co)", "starting_structure": "a calculated one from the Materials Project"}, "ground_state": {"method": "r²SCAN+U", "program": "dft", "energy_above_hull_meV_per_atom": 0, "magnetic_order": "ferromagnetic", "kind_of_order_is_decided_in_this_method": false}, "notes_on_the_results": {"notes": ["The conductivity would be 12% higher without four-phonon scattering, and unchanged in the relaxation-time approximation.", "Our own correction for the longest sound waves, which phono3py's mesh samples poorly, gives 7% of the conductivity.", "The grains' walls are taken to scatter every phonon. The conductivity in grains includes 0.52 W/(m K) of tunnelling, which was calculated again with the walls' scattering added to the modes' widths. The values by axis within one grain include tunnelling.", "Tunnelling isn't calculated again for the mean values without four-phonon scattering and with one isotope of each element, but is held at 0.52 W/(m K).", "By the fitted force constants, the lowest optical mode at Γ is 75 cm⁻¹, moving the atoms mostly perpendicular to c, with 50% of its kinetic energy on Ba (25% on Ba2 and 25% on Ba1), 35% on Re and 16% on O; and the lowest mode of the waves that double the cell, at q = (0, 0, 3/2), is 40 cm⁻¹, moving the atoms mostly perpendicular to c, with 44% of its kinetic energy on Ba (36% on Ba2), 30% on Re and 18% on O (12% on O2). Under 40 cm⁻¹ the fit can be off by tens of cm⁻¹, and can hide a weak instability. A mode can be low because its atoms are heavy, so these shares needn't show which atom is held most loosely.", "At 600 K its phonons are strongly damped. Heat then also shifts their frequencies, which is left out, and can change the value by a third or more.", "A separate calculation of its harmonic spectrum, by frozen waves, found no imaginary mode at its own wavevectors.", "The remaining notes are on the crystal's structure and ground state.", "The magnetic order is undecided, since the lowest states are too close to rank with confidence.", "The gap depends on the order: in r²SCAN+U and on the same k-points, another state, with opposed spins and no net moment, has a gap that is 0.11 eV wider."]}, "run_times": {"this_property": ["Drawing of randomly displaced supercells: 2 s on 4 vCPUs (AMD EPYC).", "r²SCAN+U single point, 78 runs (spin-polarised): from 31 s (57 atoms, 2×2×2 k-mesh) to 7.3 min (95 atoms, 2×2×2 k-mesh) on 16 vCPUs (AMD EPYC), summing to 1.7 h.", "PBEsol+U single point, 5 runs (19 atoms, spin-polarised): from 8 s (25 k-points, light settings) to 27 s (196 k-points) on 4 vCPUs (AMD EPYC), summing to 66 s.", "PBEsol+U search for the lowest filling of the orbitals, 2 runs (19 atoms, 16 k-points, spin-polarised, light settings): 6 to 21 s each on 4 vCPUs (AMD EPYC).", "PBEsol+U relaxation (19 atoms, 32 k-points, spin-polarised, 7 steps): 24 s on 4 vCPUs (AMD EPYC).", "PBEsol+U single point with band energies, 5 runs (19 atoms, 196 k-points, spin-polarised): from 10 s (bands at 24 k-points) to 17 s (bands at 48 k-points) on 16 vCPUs (AMD EPYC), summing to 65 s.", "PBEsol+U DFPT permittivity and Born charges with their ground state (19 atoms, 64 k-points, further k-points of its own for the field's response, spin-polarised): 78 s on 16 vCPUs (AMD EPYC).", "phono3py and FourPhonon, phonon Boltzmann transport with three-phonon scattering and randomly sampled four-phonon processes, after a fit of force constants to given forces (19 atoms, 441 three-phonon q-points): 5.3 min on 16 vCPUs (AMD EPYC).", "Together these used 29 vCPU-hours."]}}